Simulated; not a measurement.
{"formula": "MnTiO3", "space_group": "Cmcm", "property": "altermagnetism and spin splitting", "method": {"name": "r²SCAN+U (U = 1.7 eV on Mn and 1.4 eV on Ti)", "program": "dft", "known_error": "Its classing of a given order agreed with a second analysis for all 137 antiferromagnets in our tests, so it is as sure as the calculated order and structure."}, "notes": ["The remaining notes are on the crystal's structure and ground state.", "In our tests on oxides of divalent Mn or Ni, the gap in r²SCAN with a U was mostly too narrow, by up to 1.8 eV.", "r²SCAN+U can choose the wrong magnetic order, or give one to a crystal that really has none."], "caution": "The crystal's structure or ground state is in some doubt; see the notes after the results.", "values": {"is_altermagnet": false, "largest_spin_moment_within_a_sphere_μB": 4.0}, "measured": ["Measured on MnTiO3 (I, R-3): ordered moment 4.55 μB (for Mn, neutron diffraction).", "Measured on TiMnO3 (R-3): ordered moment 4.529 μB (for Mn, 5 K, neutron powder diffraction)."], "structure": {"cell": {"a": 5.413, "b": 10.552, "c": 5.358}, "sites": [["Mn", "4c", 0, 0.087, 0.25], ["Ti", "4c", 0, 0.4352, 0.25], ["O", "4c", 0, 0.2733, 0.25], ["O", "8e", 0.2652, 0, 0]], "relaxed_in": "r²SCAN+U (U = 1.7 eV on Mn and 1.4 eV on Ti)", "starting_structure": "a calculated one from the Open Quantum Materials Database"}, "ground_state": {"method": "r²SCAN+U", "program": "dft", "energy_above_hull_meV_per_atom": 86, "magnetic_order": "antiferromagnetic"}, "notes_on_the_results": {"notes": ["In the calculated order, spins are parallel out to 3.25 Å, and opposed in all of the Mn–Mn pairs at 5.13 Å and in none at 5.36 Å. The real crystal's pattern can be another.", "It isn't an altermagnet, since a translation takes one spin's atoms to the other's, which makes the two spins' bands the same at every k-point. None of the orders that were searched is one.", "The remaining notes are on the crystal's structure and ground state.", "The crystal lies 86 meV per atom above another structure of this formula, a measured one (COD 9007384) in space group R-3.", "In rougher runs, whose k-points may differ, another magnetic order lies only 1.2 meV per Mn above the one that is given, and has a gap in r²SCAN+U that is about 0.4 eV wider."]}}